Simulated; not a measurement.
{"formula": "ZnGa3Al12", "space_group": "P4/mmm", "property": "electric field gradients and quadrupole couplings", "method": {"name": "r²SCAN", "program": "dft", "known_error": "In our tests on 74 crystals, 83 quadrupole couplings of various elements lay typically 10% from the measured ones, and within 25% four times in five, though small ones can be far off."}, "notes": ["The gradients are for atoms at rest. Vzz is the tensor's principal value of largest size. A coupling is the size of eQVzz/h, for the isotope's tabulated quadrupole moment Q (Stone, IAEA, INDC(NDS)-0833, 2021). A site's number counts its element's sites in the structure's order."], "caution": "Some of these results are doubtful; see the notes after them.", "structure": {"cell": {"a": 3.999, "c": 15.994}, "sites": [["Zn", "1a", 0, 0, 0], ["Ga", "1b", 0, 0, 0.5], ["Ga", "2g", 0, 0, 0.2495], ["Al", "1c", 0.5, 0.5, 0], ["Al", "1d", 0.5, 0.5, 0.5], ["Al", "2h", 0.5, 0.5, 0.2487], ["Al", "4i", 0, 0.5, 0.1226], ["Al", "4i", 0, 0.5, 0.3746]], "relaxed_in": "r²SCAN", "starting_structure": "a calculated one from the Alexandria database"}, "values": {"sites": {"Zn": {"Vzz_1e21_V_per_m2": -0.28, "asymmetry": 0.0, "isotope": "67Zn", "quadrupole_coupling_size_MHz": 0.839, "highest_NQR_line_MHz": 0.252}, "Ga1": {"Vzz_1e21_V_per_m2": null}, "Ga2": {"Vzz_1e21_V_per_m2": null}, "Al1": {"Vzz_1e21_V_per_m2": -0.55, "asymmetry": 0.0, "Vzz_axis": "along c", "isotope": "27Al", "quadrupole_coupling_size_MHz": 1.94, "highest_NQR_line_MHz": 0.581}, "Al2": {"Vzz_1e21_V_per_m2": -0.75, "asymmetry": 0.0, "Vzz_axis": "along c", "isotope": "27Al", "quadrupole_coupling_size_MHz": 2.64, "highest_NQR_line_MHz": 0.793}, "Al3": {"Vzz_1e21_V_per_m2": -0.72, "asymmetry": 0.0, "Vzz_axis": "along c", "isotope": "27Al", "quadrupole_coupling_size_MHz": 2.55, "highest_NQR_line_MHz": 0.766}, "Al4": {"Vzz_1e21_V_per_m2": -0.66, "asymmetry": 0.0, "Vzz_axis": "at right angles to c", "isotope": "27Al", "quadrupole_coupling_size_MHz": 2.33, "highest_NQR_line_MHz": 0.699}, "Al5": {"Vzz_1e21_V_per_m2": -0.66, "asymmetry": 0.02, "Vzz_axis": "at right angles to c", "isotope": "27Al", "quadrupole_coupling_size_MHz": 2.34, "highest_NQR_line_MHz": 0.703}}}, "ground_state": {"method": "r²SCAN", "program": "dft", "energy_above_hull_meV_per_atom": 51, "magnetic_order": "none"}, "notes_on_the_results": {"notes": ["In 10²¹ V/m², Vzz comes out as +0.06 (asymmetry 0.00) at Ga1 and +0.05 (asymmetry 0.00) at Ga2. That isn't given as a value, since it changes much with the k-points.", "At Al1, a coarser mesh of k-points changes the gradient by 8%.", "At Al2, a coarser mesh of k-points changes the gradient by 5%.", "At Al5, a coarser mesh of k-points changes the gradient by 6%.", "By Löwdin's projections, Al2's p orbital along the axis of Vzz holds 0.69 electrons, and the two across it 0.64 each on average; Al3's p orbital along the axis of Vzz holds 0.68 electrons, and the two across it 0.64 each on average; Al5's p orbital along the axis of Vzz holds 0.68 electrons, and the two across it 0.64 each on average. These counts move charge from anions to cations, so they compare only between sites with like neighbours, and to about 0.03 electron. In our tests an imbalance of under 0.2 electron followed the gradient poorly.", "At Zn, a coarser mesh of k-points may change the gradient by up to a quarter, or by 0.04 × 10²¹ V/m² where it is small."]}, "run_times": {"this_property": ["r²SCAN single point with electric field gradients (16 atoms, 726 k-points): 6 s on 16 vCPUs (AMD EPYC).", "r²SCAN single point with electric field gradients (16 atoms, 324 k-points): 13 s on 4 vCPUs (AMD EPYC).", "r²SCAN single point (16 atoms, 864 k-points): 14 s on 16 vCPUs (AMD EPYC).", "Together these used 6.2 vCPU-minutes."]}}